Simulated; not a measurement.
{"formula": "Ni2Cu3Al3", "space_group": "P-62m", "property": "plasma frequency and Fermi velocity", "method": {"name": "r²SCAN", "program": "The DFT code and BoltzTraP2 26.3.1", "known_error": "In our tests on 28 metals, its plasma frequencies missed the measured ones by 13% in the median and were mostly too high, most of all in the magnets Fe and FeSn, at 1.7 and 2.6 times the measured."}, "notes": ["BoltzTraP2 interpolated the bands from 182 irreducible k-points. The sums over the Fermi surface are at 300 K, without spin–orbit coupling. The plasma frequency is Drude's, unscreened. All electrons are taken to have one mean free path λ, which isn't calculated. Correlations that make electrons heavier are left out."], "values": {"plasma_frequency_eV": 5.7, "rms_fermi_velocity_1e5_m_per_s": 7.37, "resistivity_times_mean_free_path_1e-16_ohm_m2": 11.7, "lowest_plasma_frequency_eV": 5.68, "highest_plasma_frequency_eV": 5.75, "resistivity_times_mean_free_path_along_best_axis_1e-16_ohm_m2": 9.7, "resistivity_times_mean_free_path_along_worst_axis_1e-16_ohm_m2": 13.0}, "structure": {"cell": {"a": 6.512, "c": 2.682}, "sites": [["Ni", "2c", "1/3", "2/3", 0], ["Cu", "3f", 0.2274, 0, 0], ["Al", "3g", 0.5996, 0, 0.5]], "relaxed_in": "r²SCAN", "starting_structure": "a calculated one from the Alexandria database"}, "ground_state": {"method": "r²SCAN", "program": "dft", "energy_above_hull_meV_per_atom": 83, "magnetic_order": "none"}, "notes_on_the_results": {"notes": ["The plasma frequency is 5.68 eV in the ab plane and 5.75 along c, with a root mean square of 5.70. On their own k-mesh, these sums have 0.28 states per eV and atom at the Fermi level.", "The resistivity times λ is 13.0 × 10⁻¹⁶ Ω m² in the ab plane and 9.70 along c, with a harmonic mean of 11.7."]}, "run_times": {"this_property": ["r²SCAN single point with band energies, 2 runs (8 atoms, 540 k-points): 21 s (bands at 72 k-points) and 29 s (bands at 182 k-points) on 4 vCPUs (Intel Xeon).", "r²SCAN single point with band energies (8 atoms, 540 k-points, bands at 320 k-points): 18 s on 16 vCPUs (Intel Xeon).", "BoltzTraP2, band interpolation and Boltzmann transport, 2 runs (8 atoms, 5 bands): 10 s (72 irreducible k-points) and 13 s (182 irreducible k-points) on 4 vCPUs (AMD EPYC).", "Together these used 9.7 vCPU-minutes."]}}